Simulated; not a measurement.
{"formula": "RbFeF3", "space_group": "Cmmm", "property": "refractive index and optical absorption", "method": {"name": "r²SCAN+U by independent particles, moved to HSE06's gap, without excitons, local fields, phonons or spin–orbit coupling", "program": "dft", "known_error": "We have no test on magnets, and in our tests on 54 other crystals with direct gaps over 1.2 eV, it missed the refractive index measured below the gap by 3% on average."}, "notes": ["In a magnet one shift for all transitions is crude, and those within an ion's own shell, which colour many such crystals, are missing.", "The onsets share the error of HSE06's gap. In our tests on 44 magnetic insulators of 3d metals, HSE06 missed the measured gap, mostly an edge of absorption, by 0.7 eV on average, and was usually too wide.", "The remaining notes are on the crystal's structure and ground state.", "In our tests on five chlorides and bromides, the gap in r²SCAN with a U was up to 1.5 eV too narrow. We have tested no fluoride, whose gap may be several eV too narrow.", "r²SCAN+U can choose the wrong magnetic order, or give one to a crystal that really has none.", "With a U, an order of the d orbitals can distort a crystal far more than it really does."], "caution": "The crystal's structure or ground state is in some doubt; see the notes after the results.", "structure": {"cell": {"a": 5.769, "b": 5.952, "c": 4.228}, "sites": [["Rb", "2a", 0, 0, 0], ["Fe", "2c", 0.5, 0, 0.5], ["F", "2b", 0.5, 0, 0], ["F", "4f", 0.25, 0.25, 0.5]], "relaxed_in": "r²SCAN+U (U = 2.5 eV on Fe)", "starting_structure": "a calculated one from the Materials Project"}, "values": {"refractive_index_at_long_wavelengths": 1.53, "electronic_permittivity": 2.35, "refractive_index_at_589_nm": 1.55, "refractive_index_at_589_nm_by_polarisation": {"along a": 1.55, "along b": 1.54, "along c": 1.54}, "birefringence_at_long_wavelengths": 0.013, "birefringence_at_589_nm": 0.013, "abbe_number": 73, "onset_of_direct_absorption_at_1_per_μm_eV": 6.14, "onset_above_band_gap_eV": 2.03, "onset_of_direct_absorption_at_10_per_μm_eV": 6.21, "direct_absorption_at_589_nm_per_μm": 0, "efficiency_of_an_ideal_solar_cell_0.5_μm_thick_by_direct_absorption_percent": 0.0}, "ground_state": {"method": "r²SCAN+U", "program": "dft", "energy_above_hull_meV_per_atom": 6, "magnetic_order": "antiferromagnetic"}, "notes_on_the_results": {"notes": ["Every transition is moved up by 0.78 eV, which makes the least direct gap 4.14 eV, as in HSE06. The band gap in HSE06 is 4.11 eV, and without phonons nothing is absorbed between the two.", "The transition across r²SCAN+U's least direct gap is forbidden or nearly so: its Kane energy 2|p|²/m is under 0.01 eV. No transition at that point up to 3.0 eV higher has a mean Kane energy of 1 eV.", "Direct absorption that is under 1 per μm, but can still matter in a thick piece, begins at the least direct gap of 4.14 eV.", "Some polarisation reaches 1 per μm at 6.12 eV, and at 6.32 eV all of them do, a spread of 0.20 eV. By axis, it is first reached at 6.25 eV along a, 6.32 eV along b and 6.12 eV along c.", "Up to 11 eV, the mean ε₂, smoothed by 0.1 eV, has 5 peaks, of which the lowest in energy and the most prominent are 0.28 at 6.3 eV, 1.0 at 7.4 eV, 1.5 at 8.6 eV and 1.4 at 10.7 eV.", "The remaining notes are on the crystal's structure and ground state.", "The crystal's relaxation began in space group Pm-3m with 5 atoms in the primitive cell, and didn't keep that symmetry.", "The crystal lies 6 meV per atom above another structure of this formula, one built by analogy in space group I4/mcm."]}, "run_times": {"this_property": ["HSE06 single point with band energies (10 atoms, 48 k-points, bands at 3 k-points, spin-polarised): 26 s on 16 vCPUs (Intel Xeon).", "r²SCAN+U single point with independent-particle optics (10 atoms, 300 k-points, 150-point k-mesh for the optics, 88 bands, k·p interpolation between the k-points, spin-polarised): 2.3 min on 4 vCPUs (AMD EPYC).", "r²SCAN+U single point with independent-particle optics (10 atoms, 300 k-points, 1 k-point for the optics, 27 empty bands, spin-polarised): 54 s on 4 vCPUs (AMD EPYC).", "Together these used 20 vCPU-minutes."]}}